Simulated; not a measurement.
{"formula": "AgSO4·H2O", "space_group": "P-1", "property": "lattice thermal conductivity", "of": {"temperature_K": 300}, "method": {"name": "the phonons' Boltzmann equation with three-phonon, four-phonon and isotope scattering but none by spins, and wave-like tunnelling between branches, on forces from r²SCAN+rVV10", "program": "The DFT code, phono3py 4.13 and FourPhonon 1.3, with our own scripts for the force constants", "known_error": "In our tests near 300 K, some in PBEsol, crystals that were too anharmonic for this method or had imaginary modes came out at 0.3 to 4 times the measured value."}, "notes": ["The crystal is taken as perfectly ordered, and any mixing of its elements on one kind of site, as in a solid solution, would usually lower the conductivity, and greatly if their masses differ widely.", "The forces are those of the antiferromagnetic state that was calculated, at 0 K. Heat that the spins carry is left out, and so is their scattering of phonons. That scattering would lower the lattice's part, above all where the spins are disordered. In our test at 300 K, MnF₂, MnO and MnTe, and NiO and Fe₂O₃ with a U, came out at 0.7 to 1.4 times their measured conductivities, but Cr₂O₃ at 3.4 times.", "An element's sites are numbered in the order in which the structure lists them.", "Wavevectors q are in the reciprocal axes of the conventional cell.", "The remaining notes are on the crystal's structure and ground state.", "Without a U, the gap in r²SCAN+rVV10 of a compound with moments on an open d shell can be several times too narrow.", "r²SCAN+rVV10 can choose the wrong magnetic order, or give one to a crystal that really has none."], "caution": "Some of these results are doubtful; see the notes after them.", "structure": {"cell": {"a": 5.111, "b": 5.348, "c": 7.775, "alpha": 106.43, "beta": 105.65, "gamma": 92.34}, "sites": [["Ag", "1a", 0, 0, 0], ["Ag", "1f", 0.5, 0, 0.5], ["H", "2i", 0.0087, 0.2541, 0.6784], ["H", "2i", 0.1975, 0.6186, 0.2185], ["S", "2i", 0.3811, 0.677, 0.7654], ["O", "2i", 0.1404, 0.7905, 0.2729], ["O", "2i", 0.2662, 0.4224, 0.6251], ["O", "2i", 0.2785, 0.7157, 0.9312], ["O", "2i", 0.3136, 0.3203, 0.1745], ["O", "2i", 0.3123, 0.9013, 0.6912]], "relaxed_in": "r²SCAN+rVV10", "starting_structure": "a calculated one from the Open Quantum Materials Database"}, "values": {"conductivity_W_per_m_K": null}, "ground_state": {"method": "r²SCAN+rVV10", "program": "dft", "energy_above_hull_meV_per_atom": 0, "magnetic_order": "antiferromagnetic"}, "notes_on_the_results": {"notes": ["The conductivity isn't settled, since the calculation gives its phonons a mean width of 8.8% of their frequencies, which is too wide for the method, whose limit is 8%. That width may be the method's error, since the crystal has stiff bonds, with phonons up to 3388 cm⁻¹, and where such bonds swing, as in a molecular ion, this method can overstate four-phonon scattering. Without four-phonon scattering, whose calculated rates are unsure once they are so high, the mean width would be 2.4%. The fitted force constants give no imaginary phonon.", "Much of the heat would pass by tunnelling between modes, which this method overestimates in a crystal of weakly bound layers, chains or molecules. The solution itself came to 2.02 W/(m K), as a mean over directions. That and the figures below may be far off, and count as no values. In our tests, crystals that were too anharmonic mostly came out at 0.4 to 0.9 times their measured conductivities, but CuI at 4 times. The force constants were fitted to the forces in 70 randomly displaced supercells, with Born charges found by perturbation theory with PBEsol+U, on the crystal as relaxed in that, with a U of 5 eV on Ag.", "By direction, the solution came to 2.65 W/(m K) along a, 1.74 along b and 1.81 along c, and its principal values are 1.53, 1.80 and 2.72. The lowest lies 32° from c. Across weak bonds the value is the least sure: in three layered crystals, other random supercells moved it by 11 to 24%, and the ratio of the best direction to the worst by up to 37%.", "The heat capacity is 2.26 MJ/(m³ K). In displacements as large as classical thermal motion's, the cubic forces are 16% of the harmonic ones. The strongest bonds set that figure, which says little of a loosely held atom. Over all the modes, most of which carry little heat, the phonons' widths are on average 8.8% of their frequencies, and would be 2.4% without four-phonon scattering. Four-phonon collisions make 30% of the scattering of those that carry the heat.", "Half of the heat is carried by phonons below 41 cm⁻¹, and nine tenths below 133, in a spectrum that reaches 3388 and whose widest gap runs from 1639 to 3284. Half is carried by free paths of over 14 nm, in modes that hold 0.90% of the heat capacity. Half is carried by phonons that are faster than 2.1 km/s, and half by those that live longer than 6.0 ps. These medians follow whichever modes still carry the heat, so more scattering can raise them.", "By frequency, in steps of 25 cm⁻¹ from zero, the shares of the heat are 19, 43, 20, 6, 2, 2, 1, 1, 1 and 1%, with 4% above 250. By branch, counted from the lowest at each wavevector, the first 6 carry 27, 28, 24, 4, 3 and 2%, and the other 48 together 13%.", "These are the 8 modes with the largest shares of the heat on this mesh of 405 wavevectors, each with its number of equivalent wavevectors, its frequency, speed and lifetime, and their joint share: branch 3 at q = (0, 1/9, 0), ×2, 30 cm⁻¹, 4.0 km/s, 15 ps, 2.7%; branch 3 at q = (0, 0, 1/5), ×2, 33 cm⁻¹, 3.4 km/s, 16 ps, 2.5%; branch 3 at q = (1/9, 0, 0), ×2, 36 cm⁻¹, 4.6 km/s, 9.4 ps, 2.3%; branch 2 at q = (0, 0, 1/5), ×2, 21 cm⁻¹, 2.6 km/s, 23 ps, 2.2%; branch 3 at q = (1/9, 0, −1/5), ×2, 41 cm⁻¹, 4.0 km/s, 9.5 ps, 2.0%; branch 3 at q = (0, 1/9, −1/5), ×2, 39 cm⁻¹, 3.9 km/s, 9.3 ps, 1.9%; branch 2 at q = (0, 1/9, −1/5), ×2, 20 cm⁻¹, 2.7 km/s, 18 ps, 1.8%; branch 1 at q = (1/9, 0, 0), ×2, 14 cm⁻¹, 1.9 km/s, 41 ps, 1.8%. The modes nearest Γ also stand for the longer waves that the mesh misses, so their shares, and those of the lowest frequencies, depend on the mesh. The four-phonon rates are sampled at random, so the lifetime and share of a mode that is scattered mostly that way can be far off.", "It would be 41% higher without four-phonon scattering, the same with one isotope of each element, and the same by relaxation times, which treat every collision as resisting the flow. Tunnelling between modes gives 26% of it, or 0.52 W/(m K), which is left out of the shares of the heat above. Our own correction for the longest sound waves, which phono3py's mesh samples poorly, gives 12% of the conductivity. In grains of 100 nm, whose walls scatter every phonon, it is 1.73 W/(m K), or 86% as much. That includes 0.52 W/(m K) of tunnelling, which was calculated again with the walls' scattering added to the modes' widths. Of the heat in those grains, tunnelling aside, half is carried below 47 cm⁻¹ and nine tenths below 165, and the lowest three branches carry 74%. With tunnelling, the conductivity within such a grain is 2.29 W/(m K) along a, 1.48 along b and 1.56 along c. Tunnelling isn't calculated again for the mean values without four-phonon scattering and with one isotope of each element, but is held at 0.52 W/(m K).", "By the fitted force constants, the lowest optical mode at Γ is 77 cm⁻¹, with 73% of its kinetic energy on Ag (42% on Ag2 and 31% on Ag1) and 25% on O; and the lowest mode of the waves that double the cell, at q = (0, 0, 1/2), is 35 cm⁻¹, moving the atoms mostly along b, with 43% of its kinetic energy on Ag (43% on Ag1), 41% on O (10% on O3 and 10% on O4) and 14% on S. Under 40 cm⁻¹ the fit can be off by tens of cm⁻¹, and can hide a weak instability. A mode can be low because its atoms are heavy, so these shares needn't show which atom is held most loosely.", "At 300 K its phonons are strongly damped. Heat then also shifts their frequencies, which is left out, and can change the value by a third or more. The widths and the four-phonon share may be too high, and the conductivity too low, since the crystal has stiff bonds, with phonons up to 3388 cm⁻¹, and where such bonds swing, as in a molecular ion, this method can overstate four-phonon scattering. Hydrogen's zero-point motion is large, and its effect on the force constants is left out. In our test, r²SCAN gave LiH 1.5 times its measured conductivity, and NaH 3 times a pressed pellet's.", "A separate calculation of its harmonic spectrum, by frozen waves, found no imaginary mode at its own wavevectors."]}, "run_times": {"this_property": ["Drawing of randomly displaced supercells: 4 s on 4 vCPUs (AMD EPYC).", "r²SCAN+rVV10 single point, 74 runs (spin-polarised): from 17 s (108 atoms, 2×2×2 k-mesh) to 1.8 min (180 atoms, 2×2×2 k-mesh) on 16 vCPUs, summing to 63 min.", "PBEsol+U single point, 3 runs (36 atoms, spin-polarised): from 6 s (30 k-points) to 27 s (128 k-points) on 16 vCPUs (AMD EPYC), summing to 42 s.", "PBEsol+U search for the lowest filling of the orbitals (36 atoms, 8 k-points, spin-polarised, light settings): 19 s on 4 vCPUs (AMD EPYC).", "PBEsol+U relaxation, 2 runs (36 atoms, spin-polarised): 29 s (120 k-points, 2 steps) and 49 s (60 k-points, 10 steps) on 16 vCPUs (AMD EPYC).", "PBEsol+U single point with band energies, 3 runs (36 atoms, 120 k-points, spin-polarised): from 35 s (bands at 29 k-points) to 52 s (bands at 226 k-points) on 16 vCPUs (AMD EPYC), summing to 2.0 min.", "PBEsol+U DFPT permittivity and Born charges with their ground state (36 atoms, 120 k-points, further k-points of its own for the field's response, spin-polarised): 4.8 min on 16 vCPUs (AMD EPYC).", "phono3py and FourPhonon, phonon Boltzmann transport with three-phonon scattering and randomly sampled four-phonon processes, after a fit of force constants to given forces (18 atoms, 405 three-phonon q-points): 16 min on 16 vCPUs (AMD EPYC).", "Together these used 23 vCPU-hours."]}}